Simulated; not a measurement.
{"property": "formation energy and charge levels of a defect in a 2D semiconductor or insulator", "host": "monolayer InSe (GaSe type)", "formula": "InSe", "defect": "the atoms of NH₃ on a site of Se", "symbol": "NH₃_Se", "series": ["Groups on a site of Se, in monolayer InSe, with what is put in changing", "Monolayers with NH₃ on the site of an anion, with the host changing"], "method": "Plane-wave PAW DFT in our DFT code, on a free-standing monolayer that repeats only in its plane, with no symmetry and no vibrations. r²SCAN+rVV10 made 92 rough relaxations in a cell of 36 sites at one k-point, from different sites, remade bonds, random moves and net spins, and from the lowest neutral shapes among 120 relaxations in a learned potential. The search had no starts from the learned potential PET-MAD. In 3,051 other cases its starts gave a neutral form over 0.1 eV (4% of a typical gap) below the other first starts' in 1.0%, and such a form of another defect in 2.4%. That test covered only neutral states. r²SCAN+rVV10 relaxed the lowest few at each charge in the main cell of 144 sites at Γ, and HSE06, which has no dispersion here, relaxed the lowest few of those, and each charge's shape at the next. r²SCAN+rVV10 also tried HSE06's lowest. rev-vdW-DF2 relaxed only r²SCAN+rVV10's lowest, or failing that HSE06's. Each of these three functionals has its own lattice, which is held. Forces were brought under 0.025 eV/Å. The charges from −2 to +2 were tried. The screened hybrid is a single point on HSE06's structure. It is r²SCAN with a share of exact exchange that follows the sheet's calculated screening, from 14% at short range to 100% at long range. Spin–orbit coupling is only in the values that name it, which are single points with any moment along the normal. Each listed charge's lowest state in the main cell was tested by our DFT code's search for lower electronic states. A charged cell is corrected to a lone defect by our own form of the dielectric-slab correction (after Komsa and others, Phys. Rev. X 4, 031044), with r²SCAN+rVV10's static polarisabilities and the far atoms' potentials.", "lab_check_and_known_error": "This kind missed its lab check for levels, sites and ionisation energies, and passed it for the type of doping. The levels were measured by tunnelling in Mo and W dichalcogenides on substrates, while these sheets are free, and are themselves uncertain by 0.1 to 0.35 eV. With spin–orbit shifts added, HSE06's one-electron levels missed 21 measured depths by 0.30 eV on average (14% of the gap, against a mark of 10%), mostly by being shallower, and ordered 87% of clearly different pairs rightly. Its charge transition levels missed 12 by 0.29 eV (15%), the screened hybrid's by 0.27 (14%), and both ordered only 55% rightly. HSE06 had the measured type of doping in 24 of 26 cases, and the site, shape or spin in 10 of 14, some of them measured on thicker crystals, and two hosts' ionisation energies missed by 3% on average. Before doubtful measurements were set aside those were 25 of 29, 10 of 15 and, for three hosts, 6%. No formation energy was checked against a measurement. In r²SCAN+rVV10, and mostly in Mo and W dichalcogenides, a cell about twice as large moved formation energies and levels by 0.02 eV on average (under 1% of the mean energy or gap), though a shallow carrier's can move by 0.2. In that functional VASP repeated 49 formation energies to 0.02 eV on average (0.7% of their mean size), and 99 levels to under 0.01 eV (0.3% of the gap). In 59 cases from across this kind, a search with three times the starts found an HSE06 state that was over 0.1 eV lower (4% of a typical gap) at 10 of 195 charges, by up to 0.85 eV, though at none in a Mo or W dichalcogenide.", "definitions": "A defect counts as named while its guests stay near their sites and no other atom leaves its own by most of a bond. Other defects of the same atoms, such as swaps, weren't searched in full. Charge transition levels are thermodynamic, between the lowest shapes and spins found at each charge, and include the weakly screened energy of charging a sheet in vacuum. Of the band gaps, only the screened hybrid's and G₀W₀'s have that energy too, so a level just beyond another method's edge (a negative depth) can be inside a free sheet's gap. The screened hybrid's depths can be a few tenths of an eV too large, as its gap is mostly wider than G₀W₀'s and lacks spin–orbit coupling. A substrate or a dielectric would narrow the gap, and make donors and acceptors shallower. A carrier spreads over the cell if its mean weight on the outer half of the atoms is over 60% of that on all. A charge that is only such a carrier isn't counted, and a method that doesn't hold a charge has no value for its levels. A defect that is positive at mid-gap acts as a donor, and one that is negative as an acceptor, while a neutral one may still be a deep trap. There two charges are given where a level lies within 0.1 eV, and a neutral defect's spread carrier counts as given up. The screening length is 2π times the in-plane polarisability. One-electron levels are Kohn–Sham eigenvalues above that method's valence band, aligned by the far atoms with no charge correction. They're among the ten bands on either side of the last filled one, less those that spread over the cell. Without spin or spin–orbit coupling each holds two electrons. HSE06's solid reservoirs have r²SCAN+rVV10's cells, which are scaled to its own minimum unless they hold layers, chains or molecules. In a limit that is rich in one of the host's elements, the monolayer sets the other's, and no further compound is considered. A method in which the monolayer is unstable against its elements has no such limits. Heights count from the bent sheet, and nearest atoms are in Å from the defect's middle, with z along the normal. Moments are Hirshfeld's. A small v is a vacancy.", "notes": ["In r²SCAN+rVV10 neutral NH₃_Se is metastable, since the same atoms are lower as another defect, which is described at the end. No barrier between them was calculated, and no other neutral value is of that form.", "NH₃_Se(+2) is counted, in r²SCAN+rVV10 and the runs that start from it, with another shape. There: One N lies 0.62 Å outwards and 0.75 Å sideways from a site of Se, with 3 H at 1.02 Å and 1 In at 2.36 Å. From it, that site's other neighbours are 2 In at 3.87 and 4.00 Å. One H lies 1.40 Å outwards and 1.30 Å sideways from a site of Se, with 1 N at 1.02 Å. One H lies 0.83 Å outwards and 1.15 Å sideways from a site of Se, with 1 N at 1.02 Å. One H lies 0.63 Å outwards and 0.49 Å sideways from a site of Se, with 1 N at 1.02 Å. The sheet bends by 0.1 Å across the cell.", "NH₃_Se(-2) is counted, in r²SCAN+rVV10 and the runs that start from it, with another shape. There: One In lies 0.27 Å outwards and 1.03 Å sideways from a site of In, with 1 N at 2.45 Å, 3 In at 2.88 Å and 2 Se at 3.02 Å. One N lies 1.43 Å outwards and 1.12 Å sideways from a site of Se, with 3 H at 1.01 Å and 1 In at 2.45 Å. From it, that site's other neighbours are 2 In at 3.86 and 3.91 Å. One H lies 1.75 Å outwards and 1.34 Å sideways from a site of Se, with 1 N at 1.01 Å. One H lies 1.77 Å outwards and 0.71 Å sideways from a site of Se, with 1 N at 1.01 Å. One H lies 1.84 Å beyond the sheet's outer plane of atoms, leaning from its nearest atom, with 1 N at 1.01 Å. Those two sites are 2.64 Å apart.", "NH₃_Se(-2) ended with another shape in rev-vdW-DF2 than it started with."], "host_values": {"lattice_constants_Å": {"HSE06": [4.039], "r²SCAN+rVV10": [4.007], "rev-vdW-DF2": [4.049]}, "bonds_in_HSE06_Å": {"In–Se": [2.65], "In–In": [2.8]}, "band_gap_eV": {"HSE06": 2.27, "screened hybrid": 3.18, "r²SCAN+rVV10": 2.07, "rev-vdW-DF2": 1.46, "r²SCAN+rVV10 with spin–orbit coupling": 2.05, "G₀W₀ from r²SCAN, on HSE06's structure": 3.02}, "valence_band_from_the_vacuum_eV": {"HSE06": -6.43, "screened hybrid": -6.95, "r²SCAN+rVV10": -6.27, "rev-vdW-DF2": -6.16, "r²SCAN+rVV10 with spin–orbit coupling": -6.24}, "static_screening_length_in_r²SCAN+rVV10_Å": 40.1, "carriers_trapped_by_the_perfect_sheet": {"about": "In the same cells and methods, the sheet with no defect was searched for a pair of holes or of electrons that traps itself, from joined atoms and broken bonds, and in HSE06 for a single carrier, from a few distortions. A positive depth means that they are lower trapped than in the band, and a negative one that the state is metastable. No barrier to trapping was calculated, and none of this was checked against a measurement.", "states": [{"carriers": "a hole", "structure_in_HSE06": "No bond is made or broken. The largest moment is 0.09 μB, on Se.", "transition": "(+1/0)", "above_the_valence_band_eV": {"HSE06": -0.24, "screened hybrid": 0.2}}, {"carriers": "two holes", "structure_in_HSE06": "One In lies 1.09 Å outwards from a site of In, with 3 Se at 2.52 Å. One In lies 1.09 Å outwards from a site of In, with 3 Se at 2.52 Å. Those two sites are 2.80 Å apart, one above the other.", "transition": "(+2/0)", "above_the_valence_band_eV": {"HSE06": -0.41, "screened hybrid": -0.05, "r²SCAN+rVV10": -0.74}}]}, "formation_energy_eV_per_formula_unit": {"HSE06": -1.29, "r²SCAN+rVV10": -1.2, "rev-vdW-DF2": -0.89}}, "formation_energy_when_neutral_eV": {"caution": "Some of these results are doubtful; see the notes after them.", "from N₂ gas, H₂ gas and solid Se (P3_121)": {"HSE06": 0.87, "r²SCAN+rVV10": 0.68, "rev-vdW-DF2": 0.56}, "on the two limits": "They are lower bounds, since a guest's own compounds with the host's elements may form first, which can raise them by several eV.", "In-rich, with N from N₂ gas and H from H₂ gas": {"HSE06": -0.42, "r²SCAN+rVV10": -0.52, "rev-vdW-DF2": -0.33}, "Se-rich, with N from N₂ gas and H from H₂ gas": {"HSE06": 0.87, "r²SCAN+rVV10": 0.68, "rev-vdW-DF2": 0.56}, "notes_on_the_results": {"caution": ["At the charge 0 the same atoms were 0.1 eV lower as another defect, in r²SCAN+rVV10, which isn't counted."]}}, "charge_with_the_Fermi_level_at_mid_gap": {"HSE06": "0", "screened hybrid": "0", "r²SCAN+rVV10": "0", "rev-vdW-DF2": "0"}, "charges_stable_within_the_gap": {"HSE06": [2, 1, 0], "screened hybrid": [2, 1, 0, -1]}, "charge_transition_levels": [{"transition": "(+2/+1)", "caution": "Some of these results are doubtful; see the notes after them.", "from_the_vacuum_eV": {"HSE06": -6.17, "screened hybrid": -6.3, "r²SCAN+rVV10": -6.35, "rev-vdW-DF2": -6.35, "r²SCAN+rVV10 with spin–orbit coupling": -6.34}, "above_the_valence_band_eV": {"HSE06": 0.27, "screened hybrid": 0.64, "r²SCAN+rVV10": -0.08, "rev-vdW-DF2": -0.19, "r²SCAN+rVV10 with spin–orbit coupling": -0.1}, "below_the_conduction_band_eV": {"HSE06": 2.0, "screened hybrid": 2.54, "r²SCAN+rVV10": 2.15, "rev-vdW-DF2": 1.65, "r²SCAN+rVV10 with spin–orbit coupling": 2.15}, "notes_on_the_results": {"caution": ["At the charge +2, r²SCAN+rVV10 has another shape or spin than HSE06, and rev-vdW-DF2 starts from that."]}}, {"transition": "(+1/0)", "caution": "Some of these results are doubtful; see the notes after them.", "from_the_vacuum_eV": {"HSE06": -5.88, "screened hybrid": -5.95, "r²SCAN+rVV10": -5.93, "rev-vdW-DF2": -5.97, "r²SCAN+rVV10 with spin–orbit coupling": -5.93}, "above_the_valence_band_eV": {"HSE06": 0.55, "screened hybrid": 0.99, "r²SCAN+rVV10": 0.34, "rev-vdW-DF2": 0.19, "r²SCAN+rVV10 with spin–orbit coupling": 0.31}, "below_the_conduction_band_eV": {"HSE06": 1.71, "screened hybrid": 2.19, "r²SCAN+rVV10": 1.74, "rev-vdW-DF2": 1.27, "r²SCAN+rVV10 with spin–orbit coupling": 1.74}, "notes_on_the_results": {"caution": ["At the charge 0 the same atoms were 0.1 eV lower as another defect, in r²SCAN+rVV10, which isn't counted."]}}, {"transition": "(0/-1)", "caution": "Some of these results are doubtful; see the notes after them.", "from_the_vacuum_eV": {"HSE06": -4.05, "screened hybrid": -4.11, "r²SCAN+rVV10": -4.12, "rev-vdW-DF2": -4.27, "r²SCAN+rVV10 with spin–orbit coupling": -4.12}, "above_the_valence_band_eV": {"HSE06": 2.39, "screened hybrid": 2.84, "r²SCAN+rVV10": 2.15, "rev-vdW-DF2": 1.89, "r²SCAN+rVV10 with spin–orbit coupling": 2.12}, "below_the_conduction_band_eV": {"HSE06": -0.12, "screened hybrid": 0.34, "r²SCAN+rVV10": -0.08, "rev-vdW-DF2": -0.43, "r²SCAN+rVV10 with spin–orbit coupling": -0.08}, "notes_on_the_results": {"caution": ["At the charge 0 the same atoms were 0.1 eV lower as another defect, in r²SCAN+rVV10, which isn't counted."]}}, {"transition": "(-1/-2)", "caution": "Some of these results are doubtful; see the notes after them.", "from_the_vacuum_eV": {"HSE06": -3.62, "screened hybrid": -3.68, "r²SCAN+rVV10": -3.56, "rev-vdW-DF2": -3.75, "r²SCAN+rVV10 with spin–orbit coupling": -3.56}, "above_the_valence_band_eV": {"HSE06": 2.81, "screened hybrid": 3.27, "r²SCAN+rVV10": 2.71, "rev-vdW-DF2": 2.4, "r²SCAN+rVV10 with spin–orbit coupling": 2.68}, "below_the_conduction_band_eV": {"HSE06": -0.54, "screened hybrid": -0.09, "r²SCAN+rVV10": -0.63, "rev-vdW-DF2": -0.94, "r²SCAN+rVV10 with spin–orbit coupling": -0.63}, "notes_on_the_results": {"caution": ["At the charge -2, r²SCAN+rVV10 has another shape or spin than HSE06, and rev-vdW-DF2 starts from that."]}}], "agreement_of_the_methods": "HSE06, r²SCAN+rVV10 and rev-vdW-DF2 agree on the sign of the formation energy from the elements, and span 0.31 eV, or 36% of the largest. HSE06, screened hybrid, r²SCAN+rVV10 and rev-vdW-DF2 agree on its charge at mid-gap. From the vacuum, the 4 functionals' (+2/+1) levels span 0.18 eV, or 8% of HSE06's gap. From the vacuum, the 4 functionals' (+1/0) levels span 0.09 eV, or 4% of HSE06's gap. From the vacuum, the 4 functionals' (0/-1) levels span 0.22 eV, or 10% of HSE06's gap. From the vacuum, the 4 functionals' (-1/-2) levels span 0.19 eV, or 8% of HSE06's gap.", "states": [{"charge": 2, "method": "HSE06", "net_spin_μB": 0, "structure": "One N lies 0.71 Å outwards and 0.88 Å sideways from a site of Se, with 3 H at 1.02 Å and 1 In at 2.36 Å. From it, that site's other neighbours are 2 In at 4.09 and 4.14 Å. One H lies 0.83 Å outwards and 0.97 Å sideways from a site of Se, with 1 N at 1.02 Å. One H lies 0.82 Å outwards and 0.78 Å sideways from a site of Se, with 1 N at 1.02 Å. One H lies 1.50 Å beyond the sheet's outer plane of atoms, leaning from its nearest atom, with 1 N at 1.02 Å.", "Bader_charges_e": ["N -1.14", "H +0.41", "H +0.41", "H +0.43"], "one_electron_levels_in_the_gap_eV": {"HSE06": ["1.68: empty, 66% on In, 24% on Se, 8% on H", "2.26: empty, 71% on In, 26% on Se"], "r²SCAN+rVV10 with spin–orbit coupling": ["1.26 (×2): empty", "1.86 (×2): empty", "1.90 (×2): empty"]}, "charge_correction_eV": 2.78, "nearest_atoms": ["N -0.01 -0.14 3.30", "H 0.85 0.39 3.41", "H -0.79 0.50 3.39", "H -0.06 -0.75 4.11", "In -0.04 -1.71 1.55", "Se 3.92 0.77 2.61", "Se -2.13 -2.81 2.68", "Se 2.04 -2.82 2.67", "In -2.55 2.19 1.02", "In 2.45 2.19 1.01", "Se -4.02 0.77 2.61", "Se -2.05 4.20 2.57", "Se 1.95 4.20 2.57"]}, {"charge": 1, "method": "HSE06", "net_spin_μB": 1, "structure": "One N lies 0.90 Å outwards and 1.08 Å sideways from a site of Se, with 3 H at 1.02 Å and 1 In at 2.35 Å. From it, that site's other neighbours are 2 In at 3.83 Å. One H lies 1.64 Å beyond the sheet's outer plane of atoms, leaning from its nearest atom, with 1 N at 1.02 Å. One H lies 1.05 Å outwards and 0.99 Å sideways from a site of Se, with 1 N at 1.02 Å. One H lies 1.04 Å outwards and 0.94 Å sideways from a site of Se, with 1 N at 1.02 Å.", "largest_moments_μB": ["In 0.22", "In 0.22", "In 0.07", "In 0.07"], "Bader_charges_e": ["N -1.15", "H +0.42", "H +0.41", "H +0.41"], "one_electron_levels_in_the_gap_eV": {"HSE06": ["0.53: up, filled, 59% on In, 34% on Se, 6% on H", "2.24: up, empty, 60% on In, 35% on Se", "1.32: down, empty, 62% on In, 31% on Se, 6% on H"], "r²SCAN+rVV10 with spin–orbit coupling": ["0.35: filled", "0.87: empty", "1.96: empty"]}, "charge_correction_eV": 0.73, "nearest_atoms": ["N 0.27 0.16 3.50", "H 0.87 0.48 4.25", "H -0.64 0.60 3.63", "H 0.16 -0.85 3.62", "In 1.41 0.81 1.55", "In -2.70 0.55 1.14", "In -0.87 -2.62 1.13", "Se 3.48 -0.38 2.64", "Se -2.60 2.86 2.52", "Se 1.42 3.20 2.64", "Se 1.18 -3.68 2.52", "Se -4.68 -0.43 2.56", "Se -2.71 -3.84 2.56"]}, {"charge": 0, "method": "HSE06", "net_spin_μB": 0, "structure": "One N lies 0.98 Å outwards and 1.21 Å sideways from a site of Se, with 3 H at 1.02 Å and 1 In at 2.35 Å. From it, that site's other neighbours are 2 In at 3.70 Å. One H lies 1.69 Å beyond the sheet's outer plane of atoms, leaning from its nearest atom, with 1 N at 1.02 Å. One H lies 1.13 Å outwards and 1.08 Å sideways from a site of Se, with 1 N at 1.02 Å. One H lies 1.11 Å outwards and 0.99 Å sideways from a site of Se, with 1 N at 1.02 Å. Of the host's atoms, these have drawn together: In–In from 4.04 to 3.05 Å.", "Bader_charges_e": ["N -1.14", "H +0.41", "H +0.41", "H +0.41"], "one_electron_levels_in_the_gap_eV": {"HSE06": ["0.04: filled, 67% on Se, 33% on In", "0.58: filled, 57% on In, 39% on Se"], "r²SCAN+rVV10 with spin–orbit coupling": ["0.03 (×2): filled", "0.51 (×2): filled"]}, "nearest_atoms": ["N 0.29 0.17 3.61", "H 0.92 0.49 4.34", "H -0.61 0.62 3.75", "H 0.16 -0.83 3.73", "In 1.30 0.75 1.57", "In -2.57 0.27 1.28", "In -1.04 -2.37 1.28", "Se 3.41 -0.43 2.65", "Se -2.64 2.73 2.54", "Se 1.34 3.16 2.64", "Se 1.05 -3.67 2.54", "Se -4.78 -0.51 2.57", "Se -2.82 -3.90 2.57"], "next_states_found": [{"higher_by_eV": {"HSE06": 0.27}, "net_spin_μB": 0, "structure": "One N lies 0.05 Å outwards and 0.95 Å sideways from a site of Se, with 2 H at 1.02 Å and 2 In at 2.21 and 2.23 Å. From it, that site's other neighbours are 1 In at 3.89 Å. One H lies 0.80 Å beyond the sheet's outer plane of atoms, leaning from its nearest atom, with 1 N at 1.02 Å. One H lies 1.23 Å inwards and 1.06 Å sideways from a site of Se, with 1 In at 1.78 Å. One H lies 0.50 Å outwards and 0.11 Å sideways from a site of Se, with 1 N at 1.01 Å."}]}, {"charge": -1, "method": "HSE06", "net_spin_μB": 1, "structure": "One N lies 1.51 Å outwards and 1.18 Å sideways from a site of Se, with 3 H at 1.01 Å and 1 In at 2.50 Å. From it, that site's other neighbours are 2 In at 3.94 and 3.97 Å. One H lies 1.98 Å beyond the sheet's outer plane of atoms, leaning from its nearest atom, with 1 N at 1.01 Å. One H lies 1.80 Å outwards and 0.86 Å sideways from a site of Se, with 1 N at 1.01 Å. One H lies 1.82 Å outwards and 1.25 Å sideways from a site of Se, with 1 N at 1.01 Å. Of the host's atoms, these have drawn together: In–In from 4.04 to 3.09 Å and In–In from 4.04 to 3.10 Å.", "largest_moments_μB": ["In 0.18", "In 0.18", "In 0.11", "In 0.07", "In 0.07", "Se 0.05", "Se 0.05"], "Bader_charges_e": ["N -1.12", "H +0.40", "H +0.39", "H +0.40"], "one_electron_levels_in_the_gap_eV": {"HSE06": ["0.07: up, filled, 66% on Se, 34% on In", "0.13: up, filled, 64% on Se, 35% on In", "0.69: up, filled, 53% on In, 43% on Se", "1.53: up, filled, 63% on In, 35% on Se", "0.09: down, filled, 66% on Se, 34% on In", "0.17: down, filled, 64% on Se, 36% on In", "0.84: down, filled, 56% on In, 39% on Se", "2.19: down, empty, 64% on In, 34% on Se"], "r²SCAN+rVV10 with spin–orbit coupling": ["0.08 (×2): filled", "0.15 (×2): filled", "0.66: filled", "0.77: filled", "1.44: filled", "1.91: empty"]}, "charge_correction_eV": 0.62, "nearest_atoms": ["N 0.23 0.13 4.14", "H 0.90 0.72 4.63", "H -0.70 0.41 4.42", "H 0.38 -0.83 4.44", "In 0.55 0.35 1.67", "In -0.65 -2.48 1.32", "In -2.50 0.73 1.32", "Se 1.12 2.97 2.60", "Se 3.11 -0.47 2.60", "Se 1.21 -3.96 2.63", "Se -2.85 3.07 2.63", "Se -4.67 -0.39 2.54", "Se -2.70 -3.81 2.55"]}, {"charge": -2, "method": "HSE06", "net_spin_μB": 0, "structure": "One In lies 0.26 Å outwards and 1.21 Å sideways from a site of In, with 1 N at 2.41 Å and 3 In at 2.85 (×2) and 2.90 Å. From it, that site's other neighbours are 2 Se at 3.20 and 3.23 Å. One N lies 1.41 Å outwards and 1.19 Å sideways from a site of Se, with 3 H at 1.01 Å and 1 In at 2.41 Å. From it, that site's other neighbours are 2 In at 3.96 Å. One H lies 1.70 Å beyond the sheet's outer plane of atoms, leaning from its nearest atom, with 1 N at 1.01 Å. One H lies 1.83 Å outwards and 0.31 Å sideways from a site of Se, with 1 N at 1.01 Å. One H lies 1.74 Å beyond the sheet's outer plane of atoms, leaning from its nearest atom, with 1 N at 1.01 Å. Those two sites are 2.64 Å apart. The sheet bends by 0.1 Å across the cell.", "Bader_charges_e": ["In +0.58", "N -1.13", "H +0.41", "H +0.39", "H +0.41"], "one_electron_levels_in_the_gap_eV": {"HSE06": ["0.05: filled, 62% on Se, 37% on In", "0.20: filled, 65% on Se, 34% on In", "0.29: filled, 62% on Se, 37% on In", "0.94: filled, 52% on In, 44% on Se", "1.47: filled, 64% on In, 34% on Se"], "r²SCAN+rVV10 with spin–orbit coupling": ["0.05 (×4): filled", "0.19 (×2): filled", "0.31 (×2): filled", "0.93 (×2): filled", "1.52 (×2): filled"]}, "charge_correction_eV": 2.59, "nearest_atoms": ["In 0.00 0.06 1.74", "N 0.00 -0.01 4.14", "H 0.74 -0.63 4.44", "H 0.15 0.91 4.54", "H -0.89 -0.38 4.47", "In 0.00 -0.91 -0.99", "In 2.03 2.05 1.43", "In -2.02 2.06 1.43", "Se -2.04 -2.21 2.70", "Se 2.06 -2.22 2.70", "Se 2.00 4.54 2.59", "Se -2.00 4.54 2.59", "In -2.01 -4.52 1.54", "In 2.02 -4.53 1.54", "In -4.05 -1.13 1.49", "In 4.07 -1.13 1.49", "Se -4.22 1.20 2.73"]}], "lowest_neutral_shapes_of_the_search": [{"method": "r²SCAN+rVV10, roughly, in the small cell", "above_the_lowest_eV": 0.0, "net_spin_μB": 0, "structure": "One N lies 0.93 Å outwards and 1.24 Å sideways from a site of Se, with 3 H at 1.02 Å and 1 In at 2.33 Å. From it, that site's other neighbours are 2 In at 3.62 and 3.65 Å. One H lies 1.65 Å beyond the sheet's outer plane of atoms, leaning from its nearest atom, with 1 N at 1.02 Å. One H lies 1.08 Å outwards and 1.12 Å sideways from a site of Se, with 1 N at 1.02 Å. One H lies 1.09 Å outwards and 0.99 Å sideways from a site of Se, with 1 N at 1.02 Å. Of the host's atoms, these have drawn together: In–In from 4.01 to 3.08 Å."}, {"method": "r²SCAN+rVV10, roughly, in the small cell", "above_the_lowest_eV": 0.18, "net_spin_μB": 0, "structure": "One N lies 0.06 Å outwards and 0.88 Å sideways from a site of Se, with 2 H at 1.02 Å and 2 In at 2.23 Å. From it, that site's other neighbours are 1 In at 3.78 Å. One H lies 0.85 Å beyond the sheet's outer plane of atoms, leaning from its nearest atom, with 1 N at 1.02 Å. One H lies 1.38 Å inwards and 1.02 Å sideways from a site of Se, with 1 In at 1.79 Å. One H lies 0.48 Å outwards and 0.09 Å sideways from a site of Se, with 1 N at 1.02 Å."}, {"method": "r²SCAN+rVV10, roughly, in the small cell", "above_the_lowest_eV": 0.24, "net_spin_μB": 0, "structure": "One N lies 0.96 Å outwards and 1.23 Å sideways from a site of Se, with 3 H at 1.02 Å and 1 In at 2.35 Å. From it, that site's other neighbours are 2 In at 3.56 and 3.72 Å. One H lies 1.11 Å beyond the sheet's outer plane of atoms, leaning from its nearest atom, with 1 N at 1.02 Å. One H lies 1.69 Å beyond the sheet's outer plane of atoms, leaning from its nearest atom, with 1 N at 1.02 Å. One H lies 1.12 Å outwards and 0.66 Å sideways from a site of Se, with 1 N at 1.02 Å. Of the host's atoms, these have drawn together: In–In from 4.01 to 3.02 Å."}, {"method": "r²SCAN+rVV10, roughly, in the small cell", "above_the_lowest_eV": 1.04, "net_spin_μB": 0, "structure": "One In lies 0.51 Å inwards and 1.11 Å sideways from a site of In, with 2 Se at 2.65 and 2.68 Å and 3 In at 2.78, 3.29 and 3.40 Å. One N lies 0.20 Å outwards and 0.55 Å sideways from a site of Se, with 3 H at 1.02 Å and 1 In at 2.29 Å. From it, that site's other neighbours are 1 In at 3.74 Å. One H lies 0.13 Å inwards and 0.55 Å sideways from a site of Se, with 1 N at 1.02 Å. One H lies 0.50 Å outwards and 0.98 Å sideways from a site of Se, with 1 N at 1.03 Å. One H lies 1.02 Å outwards and 1.01 Å sideways from a site of Se, with 1 N at 1.02 Å. Those two sites are 2.64 Å apart. Of the host's atoms, these have drawn together: In–In from 4.01 to 2.89 Å. Of the host's atoms, these have drawn apart: In–Se from 2.64 to 3.35 Å."}], "the_same_neutral_atoms_as_another_defect": {"lower_by_eV": {"HSE06": -0.11, "r²SCAN+rVV10": 0.06}, "method": "HSE06", "net_spin_μB": 0, "structure": "One N lies 0.61 Å inwards from a site of Se, with 1 H at 1.02 Å and 3 In at 2.21 Å. One H lies 2.92 Å beyond the sheet's outer plane of atoms, leaning from its nearest atom, with 1 H at 0.75 Å. One H lies 2.79 Å beyond the sheet's outer plane of atoms, leaning from its nearest atom, with 1 H at 0.75 Å. One H lies 0.41 Å outwards from a site of Se, with 1 N at 1.02 Å. No covalent bond's length joins the H₂ to the sheet."}, "run_times": ["r²SCAN+rVV10 single point in our DFT code (36 atoms): 12 s on 4 vCPUs (AMD EPYC).", "r²SCAN+rVV10 rough relaxations of the search, up to eight in turn, in our DFT code, 17 runs (39 atoms): 74 to 3,197 s each on 4 vCPUs (AMD EPYC 9755).", "relaxations with a learned potential, and not DFT (39 atoms): 4 s on one shared H100.", "r²SCAN+rVV10 single point in our DFT code, 5 runs (144 to 147 atoms): 93 to 300 s each on 16 vCPUs (AMD EPYC, AMD EPYC 9755).", "r²SCAN+rVV10 relaxation in our DFT code, 11 runs (147 atoms): 349 to 1,731 s each on 16 vCPUs (AMD EPYC 9755).", "r²SCAN+rVV10 relaxation in our DFT code, in which at least one calculation stopped for want of memory, 4 runs (147 atoms): 277 to 625 s each on 16 vCPUs (AMD EPYC 9755).", "r²SCAN+rVV10 relaxation in our DFT code, 4 runs (147 atoms): 30 to 71 s each on one H100.", "HSE06 single point in our DFT code (144 atoms): 19 s on one H100.", "HSE06 relaxation in our DFT code, 20 runs (147 atoms): 21 to 84 s each on one H100.", "r²SCAN+rVV10 search for a lower electronic state in our DFT code, in which at least one calculation stopped for want of memory, 7 runs (147 atoms): 262 to 548 s each on 16 vCPUs (AMD EPYC 9755).", "r²SCAN+rVV10 search for a lower electronic state in our DFT code, 7 runs (147 atoms): 19 to 36 s each on one H100.", "HSE06 search for a lower electronic state in our DFT code, 6 runs (147 atoms): 68 to 93 s each on one H100.", "screened hybrid single point in our DFT code (144 atoms): 60 s on one H200.", "screened hybrid single point with a search for a lower electronic state in our DFT code, 5 runs (147 atoms): 94 to 232 s each on one H100.", "rev-vdW-DF2 single point in our DFT code (144 atoms): 96 s on 16 vCPUs (AMD EPYC).", "rev-vdW-DF2 relaxation with a search for a lower electronic state in our DFT code, 5 runs (147 atoms): 497 to 1,689 s each on 16 vCPUs (AMD EPYC 9755).", "r²SCAN+rVV10 spin–orbit single point in our DFT code (144 atoms): 19 s on one H200.", "r²SCAN+rVV10 spin–orbit single point with a search for a lower electronic state in our DFT code, 5 runs (147 atoms): 21 to 74 s each on one H100.", "r²SCAN+rVV10 single point in our DFT code, in which at least one calculation stopped for want of memory, 2 runs (147 atoms): 291 to 342 s each on 16 vCPUs (AMD EPYC 9755).", "r²SCAN+rVV10 single point in our DFT code, 2 runs (147 atoms): 15 to 16 s each on one H100."]}